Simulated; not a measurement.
{"formula": "V2CAs", "space_group": "P6_3/mmc", "property": "sound speeds, the Debye temperature, and rough estimates of the thermal conductivity", "method": {"name": "Christoffel's equation for sound, starting from the crystal as relaxed in r²SCAN", "program": "VASP 6.6.1", "run_in": "r²SCAN", "by_quantity": ["Debye temperature, longitudinal speed of sound, transverse speed of sound: r²SCAN, from the elastic constants"], "in_general": "The elastic constants, from strained cells in the ground state's own method, give the speeds and the Debye temperature. Cahill's model gives the conductivity of a glass, and Slack's formula a rough one for the crystal, with no scattering calculated and the anharmonicity guessed from Poisson's ratio. In our test on 51 measured crystals, with r²SCAN's elastic constants, Slack's was typically off by a factor of 2.6, either way. The ground state's own program gives the stresses. Our own scripts fit the elastic constants to them, and apply the published formulas."}, "structure": {"cell": {"a": 3.11, "c": 11.248}, "sites": [["V", "4f", "1/3", "2/3", 0.5916], ["C", "2a", 0, 0, 0], ["As", "2c", "1/3", "2/3", 0.25]], "relaxed_in": "r²SCAN", "starting_structure": "a calculated one from the Materials Project"}, "values": {"longitudinal_sound_speed_of_a_polycrystal_in_km/s": 7.64, "shear_sound_speed_of_a_polycrystal_in_km/s": 4.41, "Debye_mean_of_the_sound_speeds_in_km/s": 4.87, "highest_sound_speed_in_any_direction_in_km/s": 8.03, "lowest_sound_speed_in_any_direction_in_km/s": 3.86, "acoustic_impedance_of_a_polycrystal_in_MRayl": 50.8, "Debye_temperature_from_the_elastic_constants_in_K": 638, "least_lattice_thermal_conductivity_at_300_K_by_Cahill's_model_in_W/(m_K)": 1.37, "lattice_thermal_conductivity_at_300_K_by_Slack's_formula_in_W/(m_K)": null}, "notes_on_the_results": {"notes": ["Sound, from the elastic constants by VASP's r²SCAN: in a polycrystal 7.64 km/s lengthwise and 4.41 in shear, from a bulk modulus of 215 GPa, a shear modulus of 130 GPa and a density of 6.66 g/cm³. Its acoustic impedance is 50.8 MRayl.", "The three waves' speeds in km/s are 7.27, 5.10 and 4.14 along a; 7.33, 5.10 and 5.10 along c. Over all directions they range from 3.86 to 8.03.", "Debye temperature: 638 K, from a mean speed of 4.87 km/s, which is over the single crystal's directions and weights the slowest waves most.", "Cahill's model gives 1.37 W/(m K) at 300 K for the conductivity that its lattice would have as a glass, which is roughly the least that it could have.", "In r²SCAN it is a metal, whose electrons carry and scatter heat, so Slack's estimate is left out."]}, "run_times": {"this_calculation": ["The learned potential PET-OMat, finite-difference Hessian to precondition DFT's relaxation, 4 runs (8 atoms): 8 to 9 s each on 4 vCPUs (Intel Xeon), summing to 35 s.", "VASP, r²SCAN relaxation in a fixed cell for the elastic constants, 2 runs (8 atoms, 2,904 k-points, 3 steps): 14 min each on 16 vCPUs (AMD EPYC).", "VASP, r²SCAN relaxation in a fixed cell for the elastic constants, 2 runs (8 atoms, 2,904 k-points, 3 steps): 27 to 39 min each on 32 vCPUs.", "Together these used 43 vCPU-hours."]}}